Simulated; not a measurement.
{"formula": "Ag7Se", "space_group": "Fm-3m", "property": "optical response and colour of a metal", "method": {"name": "r²SCAN", "program": "dft", "known_error": "In our tests on 21 metals, its reflectance near 633 nm missed the measured one by 4 percentage points in the median, but by 19 to 28 in copper, TiN and AuAl₂, and in an earlier test by 38 in VN."}, "notes": ["The spectrum is that of independent particles, without local fields or spin–orbit coupling. The free electrons' damping isn't calculated, but taken as 0.1 eV. The transitions between bands are smeared by 0.1 eV, and their lifetimes, which would smooth peaks and dips, are left out.", "A reflectance is a flat surface's at normal incidence, and the colour is that of its mirror reflection in daylight. They and ε are means over polarisations. The film is free-standing and has that mean ε, and the sunlight is AM1.5G. The sphere is far smaller than the wavelength, and a value for a range is a mean over photon energy. The dip is the lowest clear local minimum from 390 to 750 nm, and its place is only rough.", "r²SCAN puts the filled d bands of Ag too high, so any transitions from them begin too low, in a true metal by some tenths of an eV.", "The lowest plasmon is taken as the first energy at which ε₁ rises through zero with an ε₂ under 2, or under 5 if that zero is sharp."], "values": {"unscreened_plasma_energy_of_free_electrons_eV": 4.99, "lowest_plasmon_eV": null, "interband_onset_eV": null, "reflectance_percent": {"450 nm": 60, "550 nm": 71, "633 nm": 77, "650 nm": 77}, "permittivity_at_633_nm": {"ε1": -19, "ε2": 15}, "dip_in_reflectance": {"wavelength_nm": 480, "reflectance_percent": 56}, "interband_ε2": {"0.5 eV": 35, "0.75 eV": 70, "1 eV": 45, "1.25 eV": 34, "1.5 eV": 35, "2 eV": 13, "3 eV": 5.6, "5 eV": 3.3}, "plasmonic_quality_−ε1/ε2_at_633_nm": 1.3, "colour_CIELAB": {"L*": 87, "a*": 5, "b*": 9, "C*": 10}, "sunlight_absorbed_by_an_opaque_piece_percent": 31, "daylight_through_a_10_nm_film_percent": 35, "absorption_of_a_small_sphere_in_water_um2_per_um3": {"400 to 700 nm": 24, "700 to 1350 nm": 3.6}, "mean_interband_ε2_from_800_to_2500_nm": 46}, "structure": {"cell": {"a": 8.297}, "sites": [["Ag", "4a", 0, 0, 0], ["Ag", "24d", 0, 0.25, 0.25], ["Se", "4b", 0.5, 0.5, 0.5]], "relaxed_in": "r²SCAN", "starting_structure": "a calculated one from the Alexandria database"}, "ground_state": {"method": "r²SCAN", "program": "dft", "energy_above_hull_meV_per_atom": 97, "magnetic_order": "none"}, "notes_on_the_results": {"notes": ["The mean ε₁ first rises through zero at 0.64 eV, but with an ε₂ of 67 that is too damped to count as a plasmon. The mean ε has no plasmon up to 23 eV.", "Up to 8 eV, the mean ε₂ of the transitions between bands has local peaks of 71 at 0.8 eV and 7.8 at 3.9 eV. It is already over 1 at 0.3 eV, the lowest energy that is looked at, so no onset is given.", "Between 0.5 and 5 eV, a small sphere of it in water absorbs with its most prominent peak at 4.72 eV, where its cross-section for each volume is 125 μm² per μm³ and ε is −2.1 + 3.5i. The sphere's plasmon needs ε₁ near −3.5 and a small ε₂."]}, "run_times": {"this_property": ["r²SCAN single point with independent-particle optics (8 atoms, 432 k-points, 118 bands, k·p interpolation between the k-points): 45 s on 4 vCPUs (AMD EPYC)."]}}